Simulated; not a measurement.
{"formula": "ThRhSi3", "space_group": "I4mm", "property": "phonon-limited electrical resistivity", "method": {"name": "Harmonic phonons and their coupling to the electrons by linear response in r²SCAN, without spin–orbit coupling, and then the Boltzmann equation, whose result our own script scales to the converged plasma energy", "program": "dft", "known_error": "In our tests it gave 0.35 to 1.6 times the measured resistivities of 37 compounds, and typically 0.85 times."}, "notes": ["The mesh of phonons stands for a supercell 12 Å wide. The electrons' smearing of 0.4 eV, with which the phonons were calculated, can hide a weak charge-density wave. For the sums over the Fermi surface, the phonons and their coupling were interpolated onto a much denser mesh.", "The resistivity that is given without an axis is the inverse of the conductivity's mean over directions, the mean free path is a mean too, and the plasma energy a root mean square.", "Spin–orbit coupling is left out, which may matter with Th.", "In our tests on 20 superconductors, λ in r²SCAN was typically 1.5 times the value inferred from experiment."], "caution": "Some of these results are doubtful; see the notes after them.", "structure": {"cell": {"a": 4.262, "c": 9.665}, "sites": [["Th", "2a", 0, 0, 0], ["Rh", "2a", 0, 0, 0.3439], ["Si", "2a", 0, 0, 0.5894], ["Si", "4b", 0, 0.5, 0.2357]], "relaxed_in": "r²SCAN", "starting_structure": "a calculated one from the Materials Project"}, "values": {"resistivity_300K_microohm_cm": 31, "resistivity_by_axis_300K_microohm_cm": {"a": 26, "c": 56}, "resistivity_rise_300K_percent_per_K": 0.38, "resistivity_77K_microohm_cm": 4.3, "resistivity_of_8nm_wire_along_best_of_three_axes_300K_microohm_cm": 39, "current_weighted_mean_free_path_300K_nm": 6.9, "drude_lifetime_300K_fs": 9.9, "electronic_thermal_conductivity_by_wiedemann_franz_300K_W_per_m_K": 24, "plasma_energy_eV": 4.0, "plasma_energy_by_axis_eV": {"a": 4.5, "c": 2.8}, "root_mean_square_fermi_speed_1e6_m_per_s": 0.58, "states_of_both_spins_at_fermi_level_per_eV_per_atom": 0.32, "electron_phonon_coupling_lambda": 0.44, "transport_electron_phonon_coupling": 0.45, "phonon_energy_below_which_half_of_the_transport_coupling_lies_meV": 17, "phonon_energy_below_which_half_of_the_resistivity_at_77K_lies_meV": 15}, "ground_state": {"method": "r²SCAN", "program": "dft", "energy_above_hull_meV_per_atom": 0, "magnetic_order": "none"}, "notes_on_the_results": {"notes": ["In μΩ cm, the resistivity is 1207 times the transport coupling, λ_tr, over the square of the plasma energy in eV, times 0.93 for how fully 300 K excites the phonons, and times 0.99 for the rest: the current favours the states that scatter least, and the bands change within kT of the Fermi level. The rise with temperature and the value at 77 K are by Ziman's formula, which at 77 K lay 10 to 80% above the full Boltzmann equation in our tests.", "The wire is a square one along a, the best of three directions at right angles, whose walls scatter every electron diffusely. Wires in other directions may differ: in our two tests on cubic metals, they gave up to 7% more in NiAl, and about twice as much in ReO₃.", "The mean free path isn't scaled to the converged plasma energy, and its convergence with the mesh for the Fermi surface wasn't checked. With an eighth of the points on the mesh for the Fermi surface, the resistivity comes out within 1%, and the wire's differs by under 1%. The full mesh's density of states is within 3% of the converged one. The phonons' own mesh wasn't refined. At q = (0.5, 0, 0.5) in the reciprocal axes of the cell that is given, where a distortion would double the primitive cell, the phonons are merely interpolated, so an instability there could be missed."]}, "run_times": {"this_property": ["r²SCAN single point, 2 runs (5 atoms): 7 s (128 k-points) and 18 s (972 k-points) on 4 vCPUs (Intel Xeon).", "r²SCAN relaxation, 2 runs (5 atoms, 5 steps): 17 s (432 k-points) and 27 s (972 k-points) on 4 vCPUs (Intel Xeon).", "r²SCAN DFPT electron–phonon coupling with its ground state, Boltzmann resistivity and Eliashberg equations (5 atoms, 432 k-points, 16-point q-mesh, 8,192-point fine k- and q-mesh): 67 min on 16 vCPUs (Intel Xeon).", "Together these used 18 vCPU-hours."]}}